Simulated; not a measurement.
{"formula": "KN3", "space_group": "I4/mcm", "property": "electronic permittivity and Born charges", "method": {"name": "HSE06 perturbation theory, with the ions held, on the structure from r²SCAN", "program": "dft", "known_error": "In our tests of HSE06 on 19 crystals without moments, the electronic permittivity was typically 2% from the measured one, and at worst 35% too low."}, "notes": ["The indices and the reflectance, at normal incidence, hold well below the gap and above the vibrations, and the polarisability is by Clausius and Mossotti's relation. A single permittivity is a mean over directions, and the single index and the reflectance follow from the mean electronic permittivity. The principal indices are listed lowest first, and the birefringence is their spread.", "Tensors have x along a and y in the plane of a and b, and a Born tensor is that of the atom at its site's listed position, with a row for each direction of the field. An element's sites are numbered in the structure's order.", "The structure's stability wasn't tested in HSE06.", "The remaining notes are on the crystal's structure and ground state.", "r²SCAN makes azides too stable beside N₂. So an azide can seem stable though the real one would release energy by giving off N₂.", "The gap in r²SCAN is typically 20 to 30% too narrow, by our tests."], "structure": {"cell": {"a": 6.101, "c": 7.018}, "sites": [["K", "4a", 0, 0, 0.25], ["N", "4d", 0, 0.5, 0], ["N", "8h", 0.1363, 0.6363, 0]], "relaxed_in": "r²SCAN", "starting_structure": "a measured one from the Crystallography Open Database"}, "values": {"electronic_permittivity": 2.47, "refractive_index": 1.57, "principal_refractive_indices": [1.415, 1.642, 1.642], "birefringence": 0.227, "reflectance_below_the_gap": 0.049, "electronic_polarisability_Å3_per_formula_unit": 5.11, "electronic_permittivity_tensor": [[2.7, 0, 0], [0, 2.7, 0], [0, 0, 2.0]], "born_charges_e": [{"site": "K", "mean": 1.21, "tensor": [[1.24, 0, 0], [0, 1.24, 0], [0, 0, 1.15]]}, {"site": "N1", "mean": 1.34, "tensor": [[2.04, 2.04, 0], [2.04, 2.04, 0], [0, 0, -0.06]]}, {"site": "N2", "mean": -1.28, "tensor": [[-1.64, -1.01, 0], [-1.01, -1.64, 0], [0, 0, -0.55]]}]}, "measured": ["Measured: electronic permittivity 2.3.", "Measured: size of the birefringence 0.14 (at 589 nm, approximate value)."], "ground_state": {"method": "r²SCAN", "program": "dft", "energy_above_hull_meV_per_atom": 0, "magnetic_order": "none"}, "run_times": {"this_property": ["HSE06 single point (8 atoms, 16 k-points): 7 s on 16 vCPUs (AMD EPYC).", "HSE06 DFPT permittivity and Born charges with their ground state (8 atoms, 16 k-points, 32-point k-mesh for the field's response in a reduced basis, 256-point k-mesh for the sum of the electric susceptibility, 3×3×3 k-mesh for the exact exchange in that response): 8.1 min on 16 vCPUs (AMD EPYC).", "Together these used 2.2 vCPU-hours."]}}